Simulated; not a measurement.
{"formula": "C18H17BrOTi", "space_group": "P-1", "property": "effective masses", "method": {"name": "r²SCAN+rVV10 without spin–orbit coupling or phonons, as the bare bands' conductivity masses, averaged over each edge's carriers at 300 K", "program": "The DFT code and BoltzTraP2 26.3.1"}, "notes": ["A carrier's mass is the harmonic mean over directions.", "The distance to the next band is the least at one k-point, among the states within 0.1 eV of the edge.", "A density-of-states mass gives the effective density of states at 300 K, and can lie under the conductivity mass where a band isn't parabolic.", "Values are capped at 50 mₑ. A heavier mass is only rough, and the interpolation's noise can make it far too light.", "Coordinates of k are in the reciprocal axes of the conventional cell.", "The remaining notes are on the crystal's structure and ground state.", "In a crystal of molecules, the gap in r²SCAN+rVV10 was typically 35 to 45% narrower than by G₀W₀ in our tests."], "caution": "Some of these results are doubtful; see the notes after them.", "values": {"electron_mass_mₑ": 14, "electron_masses_by_direction_mₑ": {"at 10° from c": 7.3, "at 10° from the normal to the ac plane": 13, "at 2° from the normal to the bc plane": "over 50"}, "electron_density_of_states_mass_mₑ": 9.6, "effective_density_of_conduction_states_at_300_K_per_cm3": 7.5e+20, "conduction_bottom_at": "zone-boundary point k = (0, 0.5, 0.5)", "distance_to_the_next_conduction_band_eV": 0.0, "hole_mass_mₑ": 30, "hole_masses_by_direction_mₑ": {"at 12° from [1−11]": 19, "at 18° from [110]": 30, "at 16° from [1−1−1]": "over 50"}, "hole_density_of_states_mass_mₑ": 13, "effective_density_of_valence_states_at_300_K_per_cm3": 1.1e+21, "valence_top_at": "zone-boundary point k = (0.5, 0, 0)", "distance_to_the_next_valence_band_eV": 0.0}, "structure": {"cell": {"a": 7.611, "b": 9.703, "c": 10.986, "alpha": 80.65, "beta": 68.13, "gamma": 89.34}, "sites": [["Ti", "2i", 0.0864, 0.2146, 0.1533], ["H", "2i", -0.0272, 0.6107, 0.3425], ["H", "2i", 0.0202, 0.3276, 0.8938], ["H", "2i", 0.1681, 0.0599, 0.7354], ["H", "2i", 0.1875, 0.8906, 0.5644], ["H", "2i", 0.1699, 0.1755, 0.41], ["H", "2i", 0.1418, 0.7756, 0.4161], ["H", "2i", 0.1911, 0.5127, 0.9739], ["H", "2i", 0.1901, 0.0824, 0.9091], ["H", "2i", 0.1963, 0.9118, 0.1196], ["H", "2i", 0.3624, 0.2711, 0.5924], ["H", "2i", 0.407, 0.0616, 0.2099], ["H", "2i", 0.3874, 0.4898, 0.657], ["H", "2i", 0.424, 0.7491, 0.5395], ["H", "2i", 0.4707, 0.3834, 0.0365], ["H", "2i", 0.4748, 0.1238, 0.9887], ["H", "2i", 0.4487, 0.3493, 0.264], ["H", "2i", 0.5154, 0.1386, 0.6154], ["C", "2i", 0.0481, 0.0146, 0.7239], ["C", "2i", 0.0586, 0.9246, 0.6329], ["C", "2i", 0.1068, 0.375, 0.2487], ["C", "2i", 0.1131, 0.5899, 0.3428], ["C", "2i", 0.1287, 0.114, 0.3505], ["C", "2i", 0.1394, 0.3087, 0.9235], ["C", "2i", 0.1438, 0.9714, 0.1999], ["C", "2i", 0.1997, 0.4693, 0.2984], ["C", "2i", 0.2277, 0.4054, 0.9672], ["C", "2i", 0.2072, 0.6808, 0.3852], ["C", "2i", 0.2275, 0.1796, 0.9315], ["C", "2i", 0.2542, 0.051, 0.2459], ["C", "2i", 0.3768, 0.2002, 0.9751], ["C", "2i", 0.3744, 0.3379, 0.0008], ["C", "2i", 0.3797, 0.4414, 0.2997], ["C", "2i", 0.3882, 0.6538, 0.3864], ["C", "2i", 0.4718, 0.5323, 0.3443], ["C", "2i", 0.5104, 0.2462, 0.5685], ["O", "2i", 0.0571, 0.6165, 0.7486], ["Br", "2i", 0.2575, 0.8073, 0.8657]], "relaxed_in": "r²SCAN+rVV10", "starting_structure": "a measured one from the Crystallography Open Database"}, "ground_state": {"method": "r²SCAN+rVV10", "program": "dft", "energy_above_hull_meV_per_atom": 202, "magnetic_order": "none"}, "notes_on_the_results": {"notes": ["Electrons, whose edge lies at the zone-boundary point k = (0, 0.5, 0.5): 7.34 mₑ at 10° from c, 13.4 at 10° from the normal to the ac plane and 110 at 2° from the normal to the bc plane, with a harmonic mean of 13.7. Their density-of-states mass, with all bands and valleys, is 9.59 mₑ. At the edge's own wavevector, the next band lies 0.13 eV higher. Among the states within 0.1 eV of the edge, that vertical distance falls to zero.", "Holes, whose edge lies at the zone-boundary point k = (0.5, 0, 0): 18.7 mₑ at 12° from [1−11], 30.4 at 18° from [110] and 67 at 16° from [1−1−1], with a harmonic mean of 29.6. Their density-of-states mass, with all bands and valleys, is 12.6 mₑ. At the edge's own wavevector, the next band lies 0.10 eV lower. Among the states within 0.1 eV of the edge, that vertical distance falls to zero.", "HSE06 puts the valence top at zone-boundary point k = (0.5, 0, 0.5), so the holes' masses may differ from these.", "The remaining notes are on the crystal's structure and ground state.", "Its volume ends 6% smaller than in the measured structure from which it began. The calculation leaves out thermal and zero-point expansion."], "on_the_method": {"known_error": "We have no test on crystals of molecules or on bands as narrow as its electrons' and holes', whose masses depend strongly on the functional, and whose real carriers often hop as small polarons."}}, "run_times": {"this_property": ["r²SCAN+rVV10 single point with band energies, 4 runs (76 atoms, 18 k-points): from 22 s (bands at 46 k-points) to 1.7 min (bands at 320 k-points) on 16 vCPUs, summing to 4.4 min.", "BoltzTraP2, band interpolation and Boltzmann transport (76 atoms, 6 bands, 143 irreducible k-points): 3 s on 4 vCPUs (Intel Xeon).", "Together these used 70 vCPU-minutes."]}}